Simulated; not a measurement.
{"formula": "CaLaNS", "space_group": "R3m", "property": "Seebeck coefficient against doping and temperature", "of": {"carriers": "holes"}, "method": {"name": "Boltzmann equation at a constant relaxation time, on r²SCAN's bands with spin–orbit coupling", "program": "The DFT code and BoltzTraP2 26.3.1", "known_error": "In our only tests with gaps over 1 eV in r²SCAN, on three oxides and TiCoSb, whose gaps reach 2.2 eV, it fell short of all 14 measured coefficients, typically by a third."}, "notes": ["BoltzTraP2 interpolated the bands from 316 k-points that symmetry leaves distinct, and misses further points near the edges by about 1 meV.", "Each mass is that of one parabolic band with as many holes and the same conductivity or Seebeck coefficient.", "The values without an axis are for grains of all orientations side by side.", "While one sign of carrier conducts, the coefficient depends on how the relaxation time changes with energy, and not on its length. The second set of values has scattering in proportion to the density of states, which in doped crystals missed measurements by more, nearly always falling short, and sometimes had the wrong sign.", "Doping only moves the Fermi level in the static crystal's bands, which is crude at 10²¹ per cm³. Phonon drag and polarons are left out, and whether the crystal can be so doped or so heated isn't calculated.", "The remaining notes are on the crystal's structure and ground state.", "The gap in r²SCAN is typically 20 to 30% too narrow, by our tests."], "caution": "Some of these results are doubtful; see the notes after them.", "values": {"net_doping_per_cm3": [1e+18, 1e+19, 1e+20, 1e+21], "seebeck_coefficient_microvolt_per_K": {"300 K": [760, 562, 364, 177], "600 K": [840, 642, 444, 249], "900 K": [882, 683, 485, 288]}, "seebeck_coefficient_with_scattering_by_density_of_states_microvolt_per_K": {"300 K": [702, 503, 306, 123], "600 K": [794, 596, 398, 206], "900 K": [847, 649, 451, 256]}, "seebeck_coefficient_by_axis_microvolt_per_K": {"a": {"300 K": [764, 566, 368, 180], "600 K": [842, 644, 446, 250], "900 K": [882, 684, 485, 288]}, "c": {"300 K": [748, 550, 353, 168], "600 K": [835, 637, 439, 245], "900 K": [881, 682, 484, 288]}}, "conductivity_over_relaxation_time_1e18_per_ohm_m_s": {"300 K": [0.0097, 0.097, 0.96, 9.0], "600 K": [0.0072, 0.072, 0.72, 6.9], "900 K": [0.0059, 0.059, 0.59, 5.7]}, "conductivity_over_relaxation_time_by_axis_1e18_per_ohm_m_s": {"a": {"300 K": [0.011, 0.11, 1.1, 9.9], "600 K": [0.0081, 0.081, 0.81, 7.7], "900 K": [0.0066, 0.066, 0.66, 6.4]}, "c": {"300 K": [0.008, 0.08, 0.79, 7.0], "600 K": [0.0056, 0.056, 0.55, 5.2], "900 K": [0.0044, 0.044, 0.44, 4.3]}}, "fermi_level_below_the_valence_band_top_eV": {"300 K": [-0.17, -0.11, -0.05, 0.02], "600 K": [-0.4, -0.28, -0.16, -0.03], "900 K": [-0.64, -0.46, -0.28, -0.1]}, "conductivity_mass_in_electron_masses": {"300 K": [2.9, 2.9, 2.9, 3.1], "600 K": [3.9, 3.9, 3.9, 4.1], "900 K": [4.8, 4.8, 4.8, 5.0]}, "seebeck_mass_in_electron_masses": {"300 K": [7.9, 7.9, 7.9, 7.8], "600 K": [7.3, 7.3, 7.3, 7.3], "900 K": [6.7, 6.7, 6.7, 6.6]}, "highest_power_factor_over_relaxation_time_1e10_W_per_m_K2_s": {"300 K": 28, "600 K": 43, "900 K": 47}, "doping_at_that_power_factor_per_cm3": {"300 K": 1e+21, "600 K": 1e+21, "900 K": 1e+21}, "seebeck_coefficient_at_that_power_factor_microvolt_per_K": {"300 K": 177, "600 K": 249, "900 K": 288}, "gap_of_these_bands_eV": 2.2}, "structure": {"cell": {"a": 3.855, "c": 19.351}, "sites": [["Ca", "3a", 0, 0, 0], ["La", "3a", 0, 0, 0.4754], ["N", "3a", 0, 0, 0.7494], ["S", "3a", 0, 0, 0.2471]], "relaxed_in": "r²SCAN", "starting_structure": "a calculated one from the Alexandria database"}, "ground_state": {"method": "r²SCAN", "program": "dft", "energy_above_hull_meV_per_atom": 65, "magnetic_order": "none"}, "notes_on_the_results": {"notes": ["The bands have a gap of 2.20 eV, against a gap of 2.25 eV without spin–orbit coupling. r²SCAN puts empty f bands too low and filled ones too high, so these results would be unreliable if the narrow f bands of La lay near a band edge, which this calculation doesn't tell.", "Within 0.3 eV of their top, the valence bands have maxima at a point near k = (0.3, 0.19, 1.33) (6 valleys, in one spin–orbit branch), at the zone-boundary point k = (0.5, 0, 0.5) (3 valleys, in one spin–orbit branch, 0.05 eV lower), at Γ (one valley, 0.10 eV lower), at Γ (one valley, 0.14 eV lower) and further off at other points. Here k is in the reciprocal axes of the conventional cell. Valleys with a barrier of under 15 meV between them count as one. Where the coupling parts the spins, a valley that is named for a point may lie beside it.", "The highest power factor is sought among the dopings of 10¹⁷ to 10²¹ per cm³ that give the coefficient the carriers' own sign, and leave the Fermi level within 0.5 eV of the gap. At 300, 600 and 900 K it is still rising at one of those limits."]}, "run_times": {"this_property": ["r²SCAN+SOC single point with band energies, 2 runs (4 atoms, 108 k-points): 21 s (bands at 58 k-points) and 23 s (bands at 80 k-points) on 4 vCPUs (Intel Xeon).", "r²SCAN+SOC single point with band energies (4 atoms, 108 k-points, bands at 218 k-points): 19 s on 16 vCPUs (Intel Xeon).", "BoltzTraP2, band interpolation and Boltzmann transport (4 atoms, 10 bands, 316 irreducible k-points): 8 s on 4 vCPUs (Intel Xeon).", "BoltzTraP2, band interpolation and search for valleys (4 atoms, 10 bands, 316 irreducible k-points): 5 s on 4 vCPUs (Intel Xeon).", "Together these used 8.9 vCPU-minutes."]}}